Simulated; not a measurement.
{"title": "Electromigration barriers: the Si vacancy on IrSi(011)", "crystal": {"formula": "IrSi", "structure": "MnP type", "space group": "Pnma (62)", "r²SCAN conventional cell's edges in Å, and its angles": [5.542, 3.253, 6.27, 90.0, 90.0, 90.0]}, "face": "An ideal cut, bare and relaxed, with no search for a reconstruction or segregation. It has Si outermost. Of this plane's 4 ideal cuts it's the lowest in r²SCAN, at the exact composition. Of the 5 densest lattice planes that were compared, this has the lowest r²SCAN surface energy, as the mean of a cut's two sides. Those cuts are all between whole layers. A face with only part of its top layer wasn't among them, and can be lower.", "method": "Plane-wave PAW DFT, in a periodic slab of 104 atoms, 8.4 Å thick, with its lowest layers held, about 15 Å of vacuum and a dipole correction, at the perfect crystal's lattice at 0 K, with no spin–orbit coupling or zero-point energy. The learned potential PET-MAD proposed the starting structures, and gives none of the values. Structures and vibrations are r²SCAN's, without spin, with 0.25 eV of Gaussian smearing and k-points about 0.24 Å⁻¹ apart. Energies are single points on an interpolated mesh that is twice as fine, extrapolated from 0.15 eV of smearing to none, each with a search for lower electronic and magnetic states at 0.24 Å⁻¹. PBEsol and RPBE take those structures, scaled to their own volumes of the crystal. The smooth cutoff's middle is 570 eV in r²SCAN and 360 eV in the others.", "lab_check": "This method missed its lab check. The main method differed from 11 measured barriers of a metal's own adatom, on faces of Al, Cu, Ir, Rh and W, by 22% on average (9 too high), and gave no value for 1 more. Our limit for passing is 20%. Vacancies, formation energies and compounds' faces are unchecked.", "our_tests": "In r²SCAN, on pure metals, larger slabs moved 47 defects' easiest barriers on average by 5% of their mean size (0.29 eV at most, and 8 by over 10%), their formation energies by 10% (0.22 eV, and 22), and 39 activation energies by 4% (0.28 eV, and 7). Denser k-points moved barriers and activation energies by under 1% on average, and δD's prefactor by up to twofold. Compounds' faces weren't tested so. A search can miss a lower form or route. ", "about": "As this defect travels it carries 1 Si atom the other way. A migration barrier is the highest saddle of the lowest route found on which the defect advances without end, over the lowest form that has the same atoms, which needn't lie on that route. How much it carries depends on its number too, so the activation energy adds its formation energy, with atoms taken from or given to the bulk. That is an effective energy at 300 °C, with the chemical potentials that the bulk's single defects set at the exact composition. δD is its number per area in equilibrium, with its vibrations' entropy, times its diffusion coefficient and an atom's volume, on a terrace with no steps or thermal expansion. Neither δD nor the activation energy is given where it forms for under 0.15 eV in this slab, since a face with so cheap a defect wouldn't stay as it was cut. Rates are from classical harmonic transition-state theory, with the forms in equilibrium with each other, and are poor for barriers under about 0.15 eV. All methods use r²SCAN's vibrations of all the free atoms, in which any mode under 0.4 THz counts as that, but for a saddle's unstable one. Diffusion is that of a walk on the listed hops. A hop with no prefactor of its own takes that of r²SCAN's limiting one, and a form with no vibrations of its own takes the entropy of r²SCAN's lowest. The walk's count of parallel paths can be threefold off. The temperatures stand for a working chip, an accelerated test and the hottest step in making its wiring, at zero pressure. The current's force isn't calculated here. Lengths are in Å, volumes in Å³, charges in e and moments in μB. Bader charges are rough, and are left out where the program found their basins unstable.", "search": {"about": "The potential tried hops of near atoms of either element into an empty site, and of two in a chain where one alone fell back. The defect had to stay within about 5 Å across, with at most three further misplaced atoms or empty sites, and no deeper than 1.6 Å. It sought no saddle over 7 eV. r²SCAN screened the likely hops by single points, and refined the lowest routes by climbing-image elastic bands.", "on the potential": {"forms": 97, "elastic bands": 599}, "in r²SCAN": {"single points": 20, "relaxations": 3, "elastic bands": 3}}, "supercell": [[11.0834, -7.0635, 0.0], [11.0834, 7.0635, 0.0], [0.0, 0.0, 24.0]], "top layers of the clean face, in r²SCAN": {"Si": {"mean Bader charge": 1.21}, "Ir": {"mean Bader charge": -1.36}}, "forms, with energies over each method's lowest": [{"form": 1, "energy, eV": {"r²SCAN": 0.0, "PBEsol": 0.0, "RPBE": 0.0}, "in r²SCAN": {"parts": [{"part": "Si vacancy", "site's depth under the top": 0.0, "neighbours": {"Si": "1 at 2.36", "Ir": "1 at 2.40, 2 at 2.43, 1 at 2.52"}, "neighbours in the perfect cell": {"Ir": "1 at 2.35, 1 at 2.37, 2 at 2.40", "Si": "1 at 2.53"}, "neighbours' mean Bader charges": {"Si": 1.27, "Ir": -1.32}}], "structure": {"elements, in order": "Si24Ir16Si31Ir32", "positions": [[12.0891, -1.6901, 6.5], [12.8485, -5.2219, 6.5], [15.6194, -0.2375, 7.5789], [14.86, -3.7693, 7.5789], [12.0891, -0.1916, 9.3878], [12.8485, -3.7234, 9.3878], [17.6308, -1.6901, 6.5], [7.3068, 1.8417, 6.5], [21.161, -0.2375, 7.5789], [9.3183, 3.2942, 7.5789], [17.6308, -0.1916, 9.3878], [7.3068, 3.3402, 9.3878], [12.0891, 5.3734, 6.5], [12.8485, 1.8417, 6.5], [4.536, -0.2375, 7.5789], [14.86, 3.2942, 7.5789], [1.0057, -0.1916, 9.3878], [12.8485, 3.3402, 9.3878], [6.5474, -1.6901, 6.5], [18.3902, 1.8417, 6.5], [10.0777, -0.2375, 7.5789], [9.3183, -3.7693, 7.5789], [6.5474, -0.1916, 9.3878], [7.3068, -3.7234, 9.3878], [13.8466, -1.7315, 8.3542], [11.091, -5.2633, 8.3542], [11.0758, -2.2293, 8.6125], [2.7785, 1.3024, 8.6125], [19.3883, -1.7315, 8.3542], [5.5493, 1.8002, 8.3542], [16.6175, -2.2293, 8.6125], [8.3202, 1.3024, 8.6125], [2.7632, -1.7315, 8.3542], [11.091, 1.8002, 8.3542], [11.0758, 4.8342, 8.6125], [13.8619, 1.3024, 8.6125], [8.3049, -1.7315, 8.3542], [16.6327, 1.8002, 8.3542], [5.5341, -2.2293, 8.6125], [19.4036, 1.3024, 8.6125], [4.5186, 1.2687, 10.5239], [14.8621, -2.2437, 10.5294], [12.0852, -5.7493, 12.3073], [12.8933, -2.22, 12.3467], [14.8016, -0.6458, 13.5938], [12.0844, -4.0927, 15.0172], [15.5409, -4.1174, 13.4269], [10.0526, 1.2687, 10.5146], [9.3198, 4.8172, 10.525], [6.5501, 1.3228, 12.2928], [18.3529, -2.2109, 12.3009], [10.047, 2.8874, 13.4359], [20.4697, -0.6182, 13.4572], [6.5307, 2.9524, 14.9066], [18.4006, -0.5886, 14.903], [15.6114, 1.2656, 10.5162], [3.7783, -2.2429, 10.5169], [12.1021, 1.3191, 12.2083], [12.8302, 4.8257, 12.3275], [15.5711, 2.9547, 13.4127], [3.8218, -0.6107, 13.4695], [12.1367, 2.8823, 14.9622], [1.7436, -0.5851, 14.9215], [10.0705, -5.7831, 10.529], [9.3199, -2.256, 10.5254], [17.642, 1.323, 12.2672], [7.2738, -2.2184, 12.3084], [10.017, -4.1493, 13.4524], [9.396, -0.6271, 13.4583], [6.5272, -4.1355, 14.9075], [7.3045, -0.5778, 14.9036], [13.8629, -0.2185, 11.3224], [11.0752, -3.7729, 11.2754], [11.0788, -0.7391, 11.4768], [13.8427, -4.2608, 11.4393], [2.6746, 1.4366, 14.1198], [11.1622, -2.2015, 14.0051], [11.0427, -6.1394, 14.3853], [13.9247, -2.6839, 14.3976], [19.4055, -0.2234, 11.2718], [5.5245, 3.2947, 11.2499], [16.6234, -0.7177, 11.4715], [8.3023, 2.8322, 11.4835], [8.2276, 1.4314, 14.1103], [16.68, -2.0741, 14.1731], [5.4878, 0.9283, 14.3457], [8.3465, 4.4271, 14.3356], [2.7749, -0.2382, 11.3002], [11.0713, 3.2962, 11.2381], [11.0924, 6.3404, 11.4775], [13.8545, 2.8308, 11.4437], [13.811, 1.4591, 13.9556], [11.1537, 4.9374, 14.1628], [11.1052, 0.9354, 14.2248], [13.8832, 4.4451, 14.4141], [8.3115, -0.2317, 11.2779], [16.6156, 3.2992, 11.2291], [5.5419, -0.717, 11.479], [8.3047, -4.2345, 11.4828], [19.3241, 1.434, 14.1209], [5.5888, -2.0811, 14.1794], [16.5695, 0.9128, 14.292], [8.3258, -2.6197, 14.3621]]}}}, {"form": 2, "energy, eV": {"r²SCAN": 0.95, "RPBE": 0.88}, "in r²SCAN": {"parts": [{"part": "Si vacancy", "site's depth under the top": 1.5}]}}], "hops, with energies likewise": [{"hop": 1, "from form": 2, "to form": 1, "moves": ["Si goes 2.06 Å, from Si's site to Si's site"], "saddle, eV": {"r²SCAN": 1.27, "PBEsol": 1.22, "RPBE": 1.17}}, {"hop": 2, "from form": 1, "to form": 1, "moves": ["Si goes 3.52 Å, from Si's site to Si's site"], "saddle, eV": {"r²SCAN": 1.5, "PBEsol": 1.57, "RPBE": 1.4}, "r²SCAN Vineyard prefactor from form 1, THz": 4.6}, {"hop": 3, "from form": 1, "to form": 2, "moves": ["Si goes 3.64 Å, from Si's site to Si's site"], "saddle, eV": {"r²SCAN": 2.61, "PBEsol": 2.68, "RPBE": 2.38}, "r²SCAN Vineyard prefactor from form 1, THz": 75.0}], "directions": {"along [100]": {"the hops in one period of r²SCAN's route, each in some orientation and sense": [3, 1], "limiting hop": {"r²SCAN": 3, "PBEsol": 3, "RPBE": 3}, "migration barrier, eV": {"r²SCAN": 2.61, "PBEsol": 2.68, "RPBE": 2.38, "spread": "0.30 eV, or 12% of their mean size"}, "activation energy, with its formation, eV": {"r²SCAN": 3.75, "PBEsol": 3.91, "RPBE": 3.35, "spread": "0.55 eV, or 15% of their mean size"}, "rates": {"r²SCAN unstable mode, i THz": 2.7, "r²SCAN Vineyard prefactor from form 1, in the fixed cell, THz": 75.0, "log10 of the passages over one such saddle each way, per second, over the number of defects in the lowest form": {"100 °C": {"r²SCAN": -21.4, "PBEsol": -22.3, "RPBE": -18.3, "spread": 4.0}, "300 °C": {"r²SCAN": -9.1, "PBEsol": -9.7, "RPBE": -7.1, "spread": 2.6}, "400 °C": {"r²SCAN": -5.7, "PBEsol": -6.2, "RPBE": -3.9, "spread": 2.3}}}, "log10 of the defect's own diffusion coefficient at 300 °C, in cm²/s": {"r²SCAN": -23.6, "PBEsol": -24.2, "RPBE": -21.6}, "log10 of δD, in cm³/s": {"100 °C": {"r²SCAN": -58.6, "PBEsol": -60.7, "RPBE": -53.3, "spread": 7.4}, "300 °C": {"r²SCAN": -40.9, "PBEsol": -42.3, "RPBE": -37.5, "spread": 4.8}, "400 °C": {"r²SCAN": -36.0, "PBEsol": -37.2, "RPBE": -33.1, "spread": 4.1}}, "limiting saddle, in r²SCAN": {"moving atoms": [{"element": "Si", "off the straight line": 1.39, "neighbours": {"Ir": "1 at 2.27, 1 at 2.33"}, "Bader charge": 0.98}], "structure": {"elements, in order": "Si24Ir16Si31Ir32", "positions": [[12.0891, -1.6901, 6.5], [12.8485, -5.2219, 6.5], [15.6194, -0.2375, 7.5789], [14.86, -3.7693, 7.5789], [12.0891, -0.1916, 9.3878], [12.8485, -3.7234, 9.3878], [17.6308, -1.6901, 6.5], [7.3068, 1.8417, 6.5], [21.161, -0.2375, 7.5789], [9.3183, 3.2942, 7.5789], [17.6308, -0.1916, 9.3878], [7.3068, 3.3402, 9.3878], [12.0891, 5.3734, 6.5], [12.8485, 1.8417, 6.5], [4.536, -0.2375, 7.5789], [14.86, 3.2942, 7.5789], [1.0057, -0.1916, 9.3878], [12.8485, 3.3402, 9.3878], [6.5474, -1.6901, 6.5], [18.3902, 1.8417, 6.5], [10.0777, -0.2375, 7.5789], [9.3183, -3.7693, 7.5789], [6.5474, -0.1916, 9.3878], [7.3068, -3.7234, 9.3878], [13.8466, -1.7315, 8.3542], [11.091, -5.2633, 8.3542], [11.0758, -2.2293, 8.6125], [2.7785, 1.3024, 8.6125], [19.3883, -1.7315, 8.3542], [5.5493, 1.8002, 8.3542], [16.6175, -2.2293, 8.6125], [8.3202, 1.3024, 8.6125], [2.7632, -1.7315, 8.3542], [11.091, 1.8002, 8.3542], [11.0758, 4.8342, 8.6125], [13.8619, 1.3024, 8.6125], [8.3049, -1.7315, 8.3542], [16.6327, 1.8002, 8.3542], [5.5341, -2.2293, 8.6125], [19.4036, 1.3024, 8.6125], [4.5007, 1.2655, 10.5165], [14.8675, -2.2366, 10.5305], [12.0915, -5.7599, 12.2974], [12.8806, -2.2045, 12.3214], [14.8033, -0.6365, 13.6183], [12.1126, -4.0572, 14.8633], [15.5803, -4.1479, 13.4293], [10.0389, 1.2383, 10.5317], [9.3202, 4.8227, 10.5152], [6.5488, 1.3142, 12.2376], [18.3634, -2.2213, 12.3221], [10.0139, 3.0464, 13.364], [20.4858, -0.6147, 13.4807], [6.5629, 2.9101, 14.906], [18.3776, -0.5624, 14.9176], [15.6169, 1.2629, 10.5153], [3.7649, -2.256, 10.5174], [12.0837, 1.2657, 12.1999], [12.8127, 4.8106, 12.3411], [15.5633, 2.9764, 13.414], [3.8128, -0.6314, 13.463], [12.0899, 2.8355, 14.8889], [1.772, -0.5665, 14.949], [10.0625, -5.7916, 10.5307], [9.3022, -2.2336, 10.5708], [17.631, 1.3233, 12.2668], [7.2857, -2.1863, 12.2926], [10.0021, -4.1522, 13.4258], [11.3879, -0.7329, 15.7636], [6.5538, -4.1025, 14.8901], [7.5005, -0.5615, 14.6421], [13.8661, -0.208, 11.3263], [11.0744, -3.7764, 11.2703], [11.0531, -0.7623, 11.4138], [13.8459, -4.2489, 11.4475], [2.7083, 1.4145, 14.1078], [11.1096, -2.1143, 13.9871], [11.0579, -6.1091, 14.3851], [13.9582, -2.6936, 14.3422], [19.4095, -0.2305, 11.2994], [5.5267, 3.2926, 11.2408], [16.6316, -0.7183, 11.4775], [8.3122, 2.8326, 11.4453], [8.2494, 1.5119, 13.9732], [16.6988, -2.089, 14.1768], [5.5411, 0.8874, 14.2986], [8.3482, 4.4638, 14.3909], [2.7501, -0.2447, 11.2874], [11.0722, 3.2679, 11.2031], [11.0849, 6.3173, 11.4828], [13.8438, 2.8198, 11.4277], [13.7959, 1.4795, 13.906], [11.1549, 4.9699, 14.2544], [10.9266, 0.9455, 14.2127], [13.8712, 4.4375, 14.419], [8.2369, -0.1887, 11.241], [16.6118, 3.2933, 11.2296], [5.4966, -0.7315, 11.4706], [8.2993, -4.2336, 11.4795], [19.3248, 1.4137, 14.0899], [5.6049, -2.069, 14.1475], [16.5659, 0.9298, 14.303], [8.3269, -2.6639, 14.3135]]}}}, "across [100]": {"the hops in one period of r²SCAN's route, each in some orientation and sense": [2, 2], "limiting hop": {"r²SCAN": 2, "PBEsol": 2, "RPBE": 2}, "migration barrier, eV": {"r²SCAN": 1.5, "PBEsol": 1.57, "RPBE": 1.4, "spread": "0.17 eV, or 11% of their mean size"}, "activation energy, with its formation, eV": {"r²SCAN": 2.64, "PBEsol": 2.8, "RPBE": 2.37, "spread": "0.43 eV, or 16% of their mean size"}, "rates": {"r²SCAN unstable mode, i THz": 2.5, "r²SCAN Vineyard prefactor from form 1, in the fixed cell, THz": 4.6, "log10 of the passages over one such saddle each way, per second, over the number of defects in the lowest form": {"100 °C": {"r²SCAN": -7.6, "PBEsol": -8.6, "RPBE": -6.3, "spread": 2.3}, "300 °C": {"r²SCAN": -0.6, "PBEsol": -1.2, "RPBE": 0.3, "spread": 1.5}, "400 °C": {"r²SCAN": 1.4, "PBEsol": 0.9, "RPBE": 2.2, "spread": 1.3}}}, "log10 of the defect's own diffusion coefficient at 300 °C, in cm²/s": {"r²SCAN": -15.5, "PBEsol": -16.1, "RPBE": -14.6}, "log10 of δD, in cm³/s": {"100 °C": {"r²SCAN": -45.2, "PBEsol": -47.4, "RPBE": -41.7, "spread": 5.7}, "300 °C": {"r²SCAN": -32.8, "PBEsol": -34.2, "RPBE": -30.5, "spread": 3.7}, "400 °C": {"r²SCAN": -29.4, "PBEsol": -30.5, "RPBE": -27.4, "spread": 3.1}}, "limiting saddle, in r²SCAN": {"moving atoms": [{"element": "Si", "off the straight line": 0.77, "neighbours": {"Ir": "1 at 2.26, 1 at 2.28"}, "Bader charge": 1.05}], "structure": {"elements, in order": "Si24Ir16Si31Ir32", "positions": [[12.0891, -1.6901, 6.5], [12.8485, -5.2219, 6.5], [15.6194, -0.2375, 7.5789], [14.86, -3.7693, 7.5789], [12.0891, -0.1916, 9.3878], [12.8485, -3.7234, 9.3878], [17.6308, -1.6901, 6.5], [7.3068, 1.8417, 6.5], [21.161, -0.2375, 7.5789], [9.3183, 3.2942, 7.5789], [17.6308, -0.1916, 9.3878], [7.3068, 3.3402, 9.3878], [12.0891, 5.3734, 6.5], [12.8485, 1.8417, 6.5], [4.536, -0.2375, 7.5789], [14.86, 3.2942, 7.5789], [1.0057, -0.1916, 9.3878], [12.8485, 3.3402, 9.3878], [6.5474, -1.6901, 6.5], [18.3902, 1.8417, 6.5], [10.0777, -0.2375, 7.5789], [9.3183, -3.7693, 7.5789], [6.5474, -0.1916, 9.3878], [7.3068, -3.7234, 9.3878], [13.8466, -1.7315, 8.3542], [11.091, -5.2633, 8.3542], [11.0758, -2.2293, 8.6125], [2.7785, 1.3024, 8.6125], [19.3883, -1.7315, 8.3542], [5.5493, 1.8002, 8.3542], [16.6175, -2.2293, 8.6125], [8.3202, 1.3024, 8.6125], [2.7632, -1.7315, 8.3542], [11.091, 1.8002, 8.3542], [11.0758, 4.8342, 8.6125], [13.8619, 1.3024, 8.6125], [8.3049, -1.7315, 8.3542], [16.6327, 1.8002, 8.3542], [5.5341, -2.2293, 8.6125], [19.4036, 1.3024, 8.6125], [4.5168, 1.2613, 10.5233], [14.8672, -2.2603, 10.5251], [12.0408, -5.7576, 12.3271], [12.8081, -2.1917, 12.2546], [14.814, -0.7132, 13.5758], [12.3004, -2.999, 15.7706], [15.5736, -4.2778, 13.433], [10.044, 1.2791, 10.5079], [9.3195, 4.7974, 10.5167], [6.5628, 1.2927, 12.2851], [18.3628, -2.2275, 12.2776], [10.0494, 2.8177, 13.4382], [20.4751, -0.7001, 13.4164], [6.5526, 2.874, 14.9], [18.3885, -0.6689, 14.8798], [15.6176, 1.253, 10.5047], [3.7865, -2.2454, 10.5117], [12.1101, 1.3182, 12.1812], [12.8578, 4.8129, 12.3134], [15.5756, 2.9051, 13.4073], [3.8241, -0.684, 13.4739], [12.1666, 2.8044, 14.9458], [1.7336, -0.631, 15.0103], [10.0665, -5.7993, 10.521], [9.3111, -2.2674, 10.5264], [17.6448, 1.3034, 12.2466], [7.274, -2.2386, 12.2866], [10.065, -4.2887, 13.5119], [9.4102, -0.6967, 13.4676], [6.5233, -4.2067, 14.8997], [7.3351, -0.6715, 14.9112], [13.8438, -0.2156, 11.283], [11.073, -3.7779, 11.279], [11.0529, -0.7257, 11.4603], [13.8529, -4.2477, 11.5056], [2.6634, 1.2574, 14.0052], [11.1281, -2.3157, 13.9652], [10.9746, -6.3085, 14.3385], [13.915, -2.7778, 14.1829], [19.3986, -0.2437, 11.2586], [5.5367, 3.2778, 11.266], [16.6105, -0.7361, 11.4597], [8.3121, 2.8134, 11.4811], [8.246, 1.3512, 14.0937], [16.6967, -2.176, 14.0924], [5.5244, 0.8373, 14.3435], [8.3612, 4.3615, 14.307], [2.7643, -0.2404, 11.2943], [11.0842, 3.3047, 11.2581], [11.088, 6.3132, 11.4413], [13.8673, 2.8171, 11.4219], [13.8316, 1.4017, 13.9074], [11.1857, 4.8496, 14.0955], [11.1116, 0.8837, 14.1809], [13.8918, 4.3969, 14.4094], [8.2987, -0.2391, 11.2797], [16.6216, 3.2862, 11.2254], [5.5314, -0.7363, 11.4791], [8.3143, -4.2598, 11.4751], [19.3083, 1.3525, 14.0955], [5.6041, -2.1476, 14.1636], [16.5693, 0.8436, 14.2593], [8.3413, -2.7039, 14.3106]]}}}}, "for reference, copper's vacancy on (111), calculated alike": {"migration barrier, eV": {"r²SCAN": 0.74, "PBEsol": 0.75, "RPBE": 0.63}, "activation energy, with its formation, eV": {"r²SCAN": 1.61, "PBEsol": 1.68, "RPBE": 1.35}}, "doubts": ["Some of these results are doubtful; see the notes after them."], "notes_on_the_results": {"doubts": ["The potential's search left paths untried or unsettled that might be lower.", "The crystal distorts easily: one vacancy or antisite can shift half of the bulk cell's atoms by about 0.05 Å or more, so its defects' energies and entropies may depend on the cell more than most crystals' do."]}, "run_times": ["r²SCAN relaxation of the crystal, and its stresses in each functional, in the DFT code (8 atoms): 102 s on 16 vCPUs (AMD EPYC).", "r²SCAN relaxation of the clean face in the DFT code (26 atoms): 48 s on 16 vCPUs (AMD EPYC).", "r²SCAN relaxation (104 atoms): 92 s on 16 vCPUs (AMD EPYC).", "r²SCAN single point, with a search for lower electronic states, in the DFT code, in which at least one calculation stopped for want of memory (104 atoms): 1,211 s on 16 vCPUs (AMD EPYC).", "r²SCAN single point, with a search for lower electronic states, in the DFT code (104 atoms): 594 s on 32 vCPUs (AMD EPYC).", "PBEsol single point, with a search for lower electronic states, in the DFT code, 6 runs (103 to 104 atoms): 16 to 25 s each on one H200.", "RPBE single point, with a search for lower electronic states, in the DFT code, 6 runs (103 to 104 atoms): 15 to 28 s each on one H200.", "r²SCAN vibrations in the DFT code, 4 runs (103 to 104 atoms): 111 to 814 s each on one H200.", "search for forms and paths on a learned potential (103 atoms): 6,245 s on 16 vCPUs (AMD EPYC).", "r²SCAN single points on proposed structures in the DFT code, 4 runs (103 atoms): 14 to 25 s each on one H200.", "r²SCAN relaxation, 3 runs (103 atoms): 13 to 17 s each on one H200.", "r²SCAN climbing-image elastic band in the DFT code, 3 runs (103 atoms): 34 to 62 s each on one H200.", "r²SCAN single point, with a search for lower electronic states, in the DFT code, 5 runs (103 atoms): 45 to 88 s each on one H200."]}